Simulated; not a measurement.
{"series": "Core levels of the products of the adsorption of AlMe2(OiPr) on the close-packed faces of bare metals", "what_changes": "the metal", "about": "These values are gathered from the members' own records, and the series may have further members that aren't given here. A pair of members is compared in the methods that have both. The methods disagree on it if two put it in opposite orders, each by more than any stated margin, and it's otherwise too close to tell if one is within that margin. Signs are counted likewise. A percentage is null where the mean size is within the margin. Agreement between methods doesn't show that they're right.", "quantities": [{"quantity": "Al 2p3/2 binding energy from the Fermi level, in eV", "methods_and_checks": ["Plane-wave PAW DFT in VASP 6.6.1, as the difference of total energies with and without a core hole, corrected on a surface for the hole's periodic images. Each functional takes the same structure, which r²SCAN+rVV10 in our DFT code relaxed, mostly from a learned potential's proposal. Each element's binding energies are tied to one measured line, so the functionals' agreement on their size shows little, and it's their changes between members that test them. The runs have a frozen core, and on our test molecules r²SCAN's 2p shifts of Al, Si, P and S were on average 6 to 7% larger than all-electron PySCF's, by up to 0.6 eV, and some metals' were off by as large a share or more. A small shift whose initial- and final-state parts nearly cancel can be off by a larger one. A member with unlike atoms of an element gives the sort that its note names. Unless the quantity names an element, that atom can be of another element from one member to the next, as the one that binds comes first. Outside metals each face has its own zero, its vacuum level, so a change of binding energy between faces includes that of their potentials, and spectra wouldn't show it as it stands. Members can differ in their site and coverage, and their own records have the known errors."], "members": [{"member": "bare Mo(110)", "note": "2p3/2 of Al in C4H10AlO, bonded to O and C, and to 2 Mo of the surface; its sort is unchecked against measurements", "r²SCAN": 72.53, "RPBE": 72.59, "PBEsol": 72.6}, {"member": "bare Ru(0001)", "note": "2p3/2 of Al in C4H10AlO, bonded to O and C, and to 2 Ru of the surface; its sort is unchecked against measurements", "r²SCAN": 72.5, "RPBE": 72.56, "PBEsol": 72.54}, {"member": "bare Rh(111)", "note": "2p3/2 of Al in C4H10AlO, bonded to O and C, and to 2 Rh of the surface; its sort is unchecked against measurements", "r²SCAN": 72.34, "RPBE": 72.4, "PBEsol": 72.36}, {"member": "bare Ta(110)", "note": "2p3/2 of Al in C5H12AlO, bonded to O and 2 C, and to 2 Ta of the surface; its sort is unchecked against measurements", "r²SCAN": 72.86, "RPBE": 72.9, "PBEsol": 72.87}, {"member": "bare W(110)", "note": "2p3/2 of Al in C4H10AlO, bonded to O and C, and to 2 W of the surface; its sort is unchecked against measurements", "r²SCAN": 72.58, "RPBE": 72.65, "PBEsol": 72.65}], "agreement": {"margin": 0.1, "all methods": {"on_each_member's_sign": {"agree": 5, "disagree": 0}, "on_each_pair's_order": {"agree": 7, "disagree": 0, "too_close_to_tell": 3}}, "RPBE against r²SCAN": {"on_each_member's_sign": {"agree": 5, "disagree": 0}, "on_each_pair's_order": {"agree": 7, "disagree": 0, "too_close_to_tell": 3}, "mean_difference": 0.058, "mean_absolute_difference_as_percent_of_the_mean_size": 0.1, "mean_absolute_difference_in_changes_between_members_as_percent_of_their_mean_size": 5.4}, "PBEsol against r²SCAN": {"on_each_member's_sign": {"agree": 5, "disagree": 0}, "on_each_pair's_order": {"agree": 7, "disagree": 0, "too_close_to_tell": 3}, "mean_difference": 0.042, "mean_absolute_difference_as_percent_of_the_mean_size": 0.1, "mean_absolute_difference_in_changes_between_members_as_percent_of_their_mean_size": 15.2}}}, {"quantity": "shift from free AlMe2(OiPr)'s Al bonded to O and 2 C, in eV", "methods_and_checks": ["Plane-wave PAW DFT in VASP 6.6.1, as the difference of total energies with and without a core hole, corrected on a surface for the hole's periodic images. Each functional takes the same structure, which r²SCAN+rVV10 in our DFT code relaxed, mostly from a learned potential's proposal. Each element's binding energies are tied to one measured line, so the functionals' agreement on their size shows little, and it's their changes between members that test them. The runs have a frozen core, and on our test molecules r²SCAN's 2p shifts of Al, Si, P and S were on average 6 to 7% larger than all-electron PySCF's, by up to 0.6 eV, and some metals' were off by as large a share or more. A small shift whose initial- and final-state parts nearly cancel can be off by a larger one. A member with unlike atoms of an element gives the sort that its note names. Unless the quantity names an element, that atom can be of another element from one member to the next, as the one that binds comes first. Outside metals each face has its own zero, its vacuum level, so a change of binding energy between faces includes that of their potentials, and spectra wouldn't show it as it stands. Members can differ in their site and coverage, and their own records have the known errors."], "members": [{"member": "bare Mo(110)", "note": "2p3/2 of Al in C4H10AlO, bonded to O and C, and to 2 Mo of the surface; counted from free AlMe2(OiPr)'s Al bonded to O and 2 C; its sort is unchecked against measurements", "r²SCAN": -2.27, "RPBE": -2.3, "PBEsol": -2.03}, {"member": "bare Ru(0001)", "note": "2p3/2 of Al in C4H10AlO, bonded to O and C, and to 2 Ru of the surface; counted from free AlMe2(OiPr)'s Al bonded to O and 2 C; its sort is unchecked against measurements", "r²SCAN": -1.89, "RPBE": -1.92, "PBEsol": -1.66}, {"member": "bare Rh(111)", "note": "2p3/2 of Al in C4H10AlO, bonded to O and C, and to 2 Rh of the surface; counted from free AlMe2(OiPr)'s Al bonded to O and 2 C; its sort is unchecked against measurements", "r²SCAN": -1.97, "RPBE": -1.97, "PBEsol": -1.72}, {"member": "bare Ta(110)", "note": "2p3/2 of Al in C5H12AlO, bonded to O and 2 C, and to 2 Ta of the surface; counted from free AlMe2(OiPr)'s Al bonded to O and 2 C; its sort is unchecked against measurements", "r²SCAN": -1.69, "RPBE": -1.78, "PBEsol": -1.62}, {"member": "bare W(110)", "note": "2p3/2 of Al in C4H10AlO, bonded to O and C, and to 2 W of the surface; counted from free AlMe2(OiPr)'s Al bonded to O and 2 C; its sort is unchecked against measurements", "r²SCAN": -1.94, "RPBE": -2.01, "PBEsol": -1.81}], "agreement": {"margin": 0.1, "all methods": {"on_each_member's_sign": {"agree": 5, "disagree": 0}, "on_each_pair's_order": {"agree": 5, "disagree": 0, "too_close_to_tell": 5}}, "RPBE against r²SCAN": {"on_each_member's_sign": {"agree": 5, "disagree": 0}, "on_each_pair's_order": {"agree": 7, "disagree": 0, "too_close_to_tell": 3}, "mean_difference": -0.044, "mean_absolute_difference_as_percent_of_the_mean_size": 2.3, "mean_absolute_difference_in_changes_between_members_as_percent_of_their_mean_size": 17.7}, "PBEsol against r²SCAN": {"on_each_member's_sign": {"agree": 5, "disagree": 0}, "on_each_pair's_order": {"agree": 5, "disagree": 0, "too_close_to_tell": 5}, "mean_difference": 0.184, "mean_absolute_difference_as_percent_of_the_mean_size": 9.4, "mean_absolute_difference_in_changes_between_members_as_percent_of_their_mean_size": 37.9}}}, {"quantity": "O 1s binding energy from the Fermi level, in eV", "methods_and_checks": ["Plane-wave PAW DFT in VASP 6.6.1, as the difference of total energies with and without a core hole, corrected on a surface for the hole's periodic images. Each functional takes the same structure, which r²SCAN+rVV10 in our DFT code relaxed, mostly from a learned potential's proposal. Each element's binding energies are tied to one measured line, so the functionals' agreement on their size shows little, and it's their changes between members that test them. The runs have a frozen core, and on our test molecules r²SCAN's 2p shifts of Al, Si, P and S were on average 6 to 7% larger than all-electron PySCF's, by up to 0.6 eV, and some metals' were off by as large a share or more. A small shift whose initial- and final-state parts nearly cancel can be off by a larger one. A member with unlike atoms of an element gives the sort that its note names. Unless the quantity names an element, that atom can be of another element from one member to the next, as the one that binds comes first. Outside metals each face has its own zero, its vacuum level, so a change of binding energy between faces includes that of their potentials, and spectra wouldn't show it as it stands. Members can differ in their site and coverage, and their own records have the known errors."], "members": [{"member": "bare Mo(110)", "note": "1s of O in C4H10AlO, bonded to C and Al, and to 2 Mo of the surface; its sort is unchecked against measurements", "r²SCAN": 532.09, "RPBE": 532.06, "PBEsol": 532.25}, {"member": "bare Ru(0001)", "note": "1s of O in C4H10AlO, bonded to C and Al, and to Ru of the surface; its sort is unchecked against measurements", "r²SCAN": 531.12, "RPBE": 531.12, "PBEsol": 531.27}, {"member": "bare Rh(111)", "note": "1s of O in C4H10AlO, bonded to C and Al, and to Rh of the surface; its sort is unchecked against measurements", "r²SCAN": 530.93, "RPBE": 530.92, "PBEsol": 531.06}, {"member": "bare Ta(110)", "note": "1s of O in C5H12AlO, bonded to C and Al, and to 2 Ta of the surface; its sort is unchecked against measurements", "r²SCAN": 532.19, "RPBE": 532.17, "PBEsol": 532.34}, {"member": "bare W(110)", "note": "1s of O in C4H10AlO, bonded to C and Al, and to W of the surface; its sort is unchecked against measurements", "r²SCAN": 531.59, "RPBE": 531.59, "PBEsol": 531.76}], "agreement": {"margin": 0.1, "all methods": {"on_each_member's_sign": {"agree": 5, "disagree": 0}, "on_each_pair's_order": {"agree": 9, "disagree": 0, "too_close_to_tell": 1}}, "RPBE against r²SCAN": {"on_each_member's_sign": {"agree": 5, "disagree": 0}, "on_each_pair's_order": {"agree": 9, "disagree": 0, "too_close_to_tell": 1}, "mean_difference": -0.012, "mean_absolute_difference_as_percent_of_the_mean_size": 0.0, "mean_absolute_difference_in_changes_between_members_as_percent_of_their_mean_size": 2.3}, "PBEsol against r²SCAN": {"on_each_member's_sign": {"agree": 5, "disagree": 0}, "on_each_pair's_order": {"agree": 9, "disagree": 0, "too_close_to_tell": 1}, "mean_difference": 0.152, "mean_absolute_difference_as_percent_of_the_mean_size": 0.0, "mean_absolute_difference_in_changes_between_members_as_percent_of_their_mean_size": 2.6}}}, {"quantity": "shift from free AlMe2(OiPr)'s O bonded to C and Al, in eV", "methods_and_checks": ["Plane-wave PAW DFT in VASP 6.6.1, as the difference of total energies with and without a core hole, corrected on a surface for the hole's periodic images. Each functional takes the same structure, which r²SCAN+rVV10 in our DFT code relaxed, mostly from a learned potential's proposal. Each element's binding energies are tied to one measured line, so the functionals' agreement on their size shows little, and it's their changes between members that test them. The runs have a frozen core, and on our test molecules r²SCAN's 2p shifts of Al, Si, P and S were on average 6 to 7% larger than all-electron PySCF's, by up to 0.6 eV, and some metals' were off by as large a share or more. A small shift whose initial- and final-state parts nearly cancel can be off by a larger one. A member with unlike atoms of an element gives the sort that its note names. Unless the quantity names an element, that atom can be of another element from one member to the next, as the one that binds comes first. Outside metals each face has its own zero, its vacuum level, so a change of binding energy between faces includes that of their potentials, and spectra wouldn't show it as it stands. Members can differ in their site and coverage, and their own records have the known errors."], "members": [{"member": "bare Mo(110)", "note": "1s of O in C4H10AlO, bonded to C and Al, and to 2 Mo of the surface; counted from free AlMe2(OiPr)'s O bonded to C and Al; its sort is unchecked against measurements", "r²SCAN": -0.08, "RPBE": -0.19, "PBEsol": 0.06}, {"member": "bare Ru(0001)", "note": "1s of O in C4H10AlO, bonded to C and Al, and to Ru of the surface; counted from free AlMe2(OiPr)'s O bonded to C and Al; its sort is unchecked against measurements", "r²SCAN": -0.63, "RPBE": -0.71, "PBEsol": -0.48}, {"member": "bare Rh(111)", "note": "1s of O in C4H10AlO, bonded to C and Al, and to Rh of the surface; counted from free AlMe2(OiPr)'s O bonded to C and Al; its sort is unchecked against measurements", "r²SCAN": -0.73, "RPBE": -0.8, "PBEsol": -0.57}, {"member": "bare Ta(110)", "note": "1s of O in C5H12AlO, bonded to C and Al, and to 2 Ta of the surface; counted from free AlMe2(OiPr)'s O bonded to C and Al; its sort is unchecked against measurements", "r²SCAN": 0.28, "RPBE": 0.14, "PBEsol": 0.31}, {"member": "bare W(110)", "note": "1s of O in C4H10AlO, bonded to C and Al, and to W of the surface; counted from free AlMe2(OiPr)'s O bonded to C and Al; its sort is unchecked against measurements", "r²SCAN": -0.29, "RPBE": -0.42, "PBEsol": -0.25}], "agreement": {"margin": 0.1, "all methods": {"on_each_member's_sign": {"agree": 4, "disagree": 0, "too_close_to_tell": 1}, "on_each_pair's_order": {"agree": 9, "disagree": 0, "too_close_to_tell": 1}}, "RPBE against r²SCAN": {"on_each_member's_sign": {"agree": 4, "disagree": 0, "too_close_to_tell": 1}, "on_each_pair's_order": {"agree": 9, "disagree": 0, "too_close_to_tell": 1}, "mean_difference": -0.106, "mean_absolute_difference_as_percent_of_the_mean_size": 26.4, "mean_absolute_difference_in_changes_between_members_as_percent_of_their_mean_size": 7.4}, "PBEsol against r²SCAN": {"on_each_member's_sign": {"agree": 4, "disagree": 0, "too_close_to_tell": 1}, "on_each_pair's_order": {"agree": 9, "disagree": 0, "too_close_to_tell": 1}, "mean_difference": 0.104, "mean_absolute_difference_as_percent_of_the_mean_size": 25.9, "mean_absolute_difference_in_changes_between_members_as_percent_of_their_mean_size": 14.4}}}, {"quantity": "C 1s binding energy from the Fermi level, in eV", "methods_and_checks": ["Plane-wave PAW DFT in VASP 6.6.1, as the difference of total energies with and without a core hole, corrected on a surface for the hole's periodic images. Each functional takes the same structure, which r²SCAN+rVV10 in our DFT code relaxed, mostly from a learned potential's proposal. Each element's binding energies are tied to one measured line, so the functionals' agreement on their size shows little, and it's their changes between members that test them. The runs have a frozen core, and on our test molecules r²SCAN's 2p shifts of Al, Si, P and S were on average 6 to 7% larger than all-electron PySCF's, by up to 0.6 eV, and some metals' were off by as large a share or more. A small shift whose initial- and final-state parts nearly cancel can be off by a larger one. A member with unlike atoms of an element gives the sort that its note names. Unless the quantity names an element, that atom can be of another element from one member to the next, as the one that binds comes first. Outside metals each face has its own zero, its vacuum level, so a change of binding energy between faces includes that of their potentials, and spectra wouldn't show it as it stands. Members can differ in their site and coverage, and their own records have the known errors."], "members": [{"member": "bare Mo(110)", "note": "1s of C in CH3, bonded to 3 H, and to 3 Mo of the surface; its sort is unchecked against measurements", "r²SCAN": 284.26, "RPBE": 284.32, "PBEsol": 284.37}, {"member": "bare Ru(0001)", "note": "1s of C in CH3, bonded to 3 H, and to 3 Ru of the surface; its sort is unchecked against measurements", "r²SCAN": 284.15, "RPBE": 284.22, "PBEsol": 284.27}, {"member": "bare Rh(111)", "note": "1s of C in CH3, bonded to 3 H, and to 3 Rh of the surface; its sort is unchecked against measurements", "r²SCAN": 284.08, "RPBE": 284.16, "PBEsol": 284.21}, {"member": "bare Ta(110)", "note": "1s of C in C5H12AlO, bonded to 2 H and Al, and to 3 Ta of the surface; its sort is unchecked against measurements", "r²SCAN": 283.33, "RPBE": 283.43, "PBEsol": 283.55}, {"member": "bare W(110)", "note": "1s of C in CH3, bonded to 3 H, and to 3 W of the surface; its sort is unchecked against measurements", "r²SCAN": 284.4, "RPBE": 284.46, "PBEsol": 284.51}], "agreement": {"margin": 0.1, "all methods": {"on_each_member's_sign": {"agree": 5, "disagree": 0}, "on_each_pair's_order": {"agree": 8, "disagree": 0, "too_close_to_tell": 2}}, "RPBE against r²SCAN": {"on_each_member's_sign": {"agree": 5, "disagree": 0}, "on_each_pair's_order": {"agree": 8, "disagree": 0, "too_close_to_tell": 2}, "mean_difference": 0.074, "mean_absolute_difference_as_percent_of_the_mean_size": 0.0, "mean_absolute_difference_in_changes_between_members_as_percent_of_their_mean_size": 4.3}, "PBEsol against r²SCAN": {"on_each_member's_sign": {"agree": 5, "disagree": 0}, "on_each_pair's_order": {"agree": 8, "disagree": 0, "too_close_to_tell": 2}, "mean_difference": 0.138, "mean_absolute_difference_as_percent_of_the_mean_size": 0.0, "mean_absolute_difference_in_changes_between_members_as_percent_of_their_mean_size": 10.3}}}, {"quantity": "shift from free AlMe2(OiPr)'s C bonded to 3 H and Al, in eV", "methods_and_checks": ["Plane-wave PAW DFT in VASP 6.6.1, as the difference of total energies with and without a core hole, corrected on a surface for the hole's periodic images. Each functional takes the same structure, which r²SCAN+rVV10 in our DFT code relaxed, mostly from a learned potential's proposal. Each element's binding energies are tied to one measured line, so the functionals' agreement on their size shows little, and it's their changes between members that test them. The runs have a frozen core, and on our test molecules r²SCAN's 2p shifts of Al, Si, P and S were on average 6 to 7% larger than all-electron PySCF's, by up to 0.6 eV, and some metals' were off by as large a share or more. A small shift whose initial- and final-state parts nearly cancel can be off by a larger one. A member with unlike atoms of an element gives the sort that its note names. Unless the quantity names an element, that atom can be of another element from one member to the next, as the one that binds comes first. Outside metals each face has its own zero, its vacuum level, so a change of binding energy between faces includes that of their potentials, and spectra wouldn't show it as it stands. Members can differ in their site and coverage, and their own records have the known errors."], "members": [{"member": "bare Mo(110)", "note": "1s of C in CH3, bonded to 3 H, and to 3 Mo of the surface; counted from free AlMe2(OiPr)'s C bonded to 3 H and Al; its sort is unchecked against measurements", "r²SCAN": -0.68, "RPBE": -0.8, "PBEsol": -0.57}, {"member": "bare Ru(0001)", "note": "1s of C in CH3, bonded to 3 H, and to 3 Ru of the surface; counted from free AlMe2(OiPr)'s C bonded to 3 H and Al; its sort is unchecked against measurements", "r²SCAN": -0.38, "RPBE": -0.48, "PBEsol": -0.23}, {"member": "bare Rh(111)", "note": "1s of C in CH3, bonded to 3 H, and to 3 Rh of the surface; counted from free AlMe2(OiPr)'s C bonded to 3 H and Al; its sort is unchecked against measurements", "r²SCAN": -0.36, "RPBE": -0.44, "PBEsol": -0.18}, {"member": "bare Ta(110)", "note": "1s of C in C5H12AlO, bonded to 2 H and Al, and to 3 Ta of the surface; counted from free AlMe2(OiPr)'s C bonded to 3 H and Al; its sort is unchecked against measurements", "r²SCAN": -1.36, "RPBE": -1.48, "PBEsol": -1.24}, {"member": "bare W(110)", "note": "1s of C in CH3, bonded to 3 H, and to 3 W of the surface; counted from free AlMe2(OiPr)'s C bonded to 3 H and Al; its sort is unchecked against measurements", "r²SCAN": -0.27, "RPBE": -0.42, "PBEsol": -0.25}], "agreement": {"margin": 0.1, "all methods": {"on_each_member's_sign": {"agree": 5, "disagree": 0}, "on_each_pair's_order": {"agree": 7, "disagree": 0, "too_close_to_tell": 3}}, "RPBE against r²SCAN": {"on_each_member's_sign": {"agree": 5, "disagree": 0}, "on_each_pair's_order": {"agree": 7, "disagree": 0, "too_close_to_tell": 3}, "mean_difference": -0.114, "mean_absolute_difference_as_percent_of_the_mean_size": 18.7, "mean_absolute_difference_in_changes_between_members_as_percent_of_their_mean_size": 6.4}, "PBEsol against r²SCAN": {"on_each_member's_sign": {"agree": 5, "disagree": 0}, "on_each_pair's_order": {"agree": 7, "disagree": 0, "too_close_to_tell": 3}, "mean_difference": 0.116, "mean_absolute_difference_as_percent_of_the_mean_size": 19.0, "mean_absolute_difference_in_changes_between_members_as_percent_of_their_mean_size": 14.4}}}, {"quantity": "shift from free AlMe2(OiPr)'s C bonded to H, O and 2 C, in eV", "methods_and_checks": ["Plane-wave PAW DFT in VASP 6.6.1, as the difference of total energies with and without a core hole, corrected on a surface for the hole's periodic images. Each functional takes the same structure, which r²SCAN+rVV10 in our DFT code relaxed, mostly from a learned potential's proposal. Each element's binding energies are tied to one measured line, so the functionals' agreement on their size shows little, and it's their changes between members that test them. The runs have a frozen core, and on our test molecules r²SCAN's 2p shifts of Al, Si, P and S were on average 6 to 7% larger than all-electron PySCF's, by up to 0.6 eV, and some metals' were off by as large a share or more. A small shift whose initial- and final-state parts nearly cancel can be off by a larger one. A member with unlike atoms of an element gives the sort that its note names. Unless the quantity names an element, that atom can be of another element from one member to the next, as the one that binds comes first. Outside metals each face has its own zero, its vacuum level, so a change of binding energy between faces includes that of their potentials, and spectra wouldn't show it as it stands. Members can differ in their site and coverage, and their own records have the known errors."], "members": [{"member": "bare Mo(110)", "note": "1s of C in C4H10AlO, bonded to H, O and 2 C; counted from free AlMe2(OiPr)'s C bonded to H, O and 2 C; its sort is unchecked against measurements", "r²SCAN": -0.53, "RPBE": -0.7, "PBEsol": -0.51}, {"member": "bare Ru(0001)", "note": "1s of C in C4H10AlO, bonded to H, O and 2 C; counted from free AlMe2(OiPr)'s C bonded to H, O and 2 C; its sort is unchecked against measurements", "r²SCAN": -0.88, "RPBE": -1.0, "PBEsol": -0.84}, {"member": "bare Rh(111)", "note": "1s of C in C4H10AlO, bonded to H, O and 2 C; counted from free AlMe2(OiPr)'s C bonded to H, O and 2 C; its sort is unchecked against measurements", "r²SCAN": -0.57, "RPBE": -0.68, "PBEsol": -0.51}, {"member": "bare Ta(110)", "note": "1s of C in C5H12AlO, bonded to H, O and 2 C; counted from free AlMe2(OiPr)'s C bonded to H, O and 2 C; its sort is unchecked against measurements", "r²SCAN": -0.29, "RPBE": -0.49, "PBEsol": -0.37}, {"member": "bare W(110)", "note": "1s of C in C4H10AlO, bonded to H, O and 2 C; counted from free AlMe2(OiPr)'s C bonded to H, O and 2 C; its sort is unchecked against measurements", "r²SCAN": -0.38, "RPBE": -0.55, "PBEsol": -0.43}], "agreement": {"margin": 0.1, "all methods": {"on_each_member's_sign": {"agree": 5, "disagree": 0}, "on_each_pair's_order": {"agree": 6, "disagree": 0, "too_close_to_tell": 4}}, "RPBE against r²SCAN": {"on_each_member's_sign": {"agree": 5, "disagree": 0}, "on_each_pair's_order": {"agree": 8, "disagree": 0, "too_close_to_tell": 2}, "mean_difference": -0.154, "mean_absolute_difference_as_percent_of_the_mean_size": 29.1, "mean_absolute_difference_in_changes_between_members_as_percent_of_their_mean_size": 16.8}, "PBEsol against r²SCAN": {"on_each_member's_sign": {"agree": 5, "disagree": 0}, "on_each_pair's_order": {"agree": 6, "disagree": 0, "too_close_to_tell": 4}, "mean_difference": -0.002, "mean_absolute_difference_as_percent_of_the_mean_size": 9.4, "mean_absolute_difference_in_changes_between_members_as_percent_of_their_mean_size": 27.0}}}, {"quantity": "shift from free AlMe2(OiPr)'s C bonded to 3 H and C, in eV", "methods_and_checks": ["Plane-wave PAW DFT in VASP 6.6.1, as the difference of total energies with and without a core hole, corrected on a surface for the hole's periodic images. Each functional takes the same structure, which r²SCAN+rVV10 in our DFT code relaxed, mostly from a learned potential's proposal. Each element's binding energies are tied to one measured line, so the functionals' agreement on their size shows little, and it's their changes between members that test them. The runs have a frozen core, and on our test molecules r²SCAN's 2p shifts of Al, Si, P and S were on average 6 to 7% larger than all-electron PySCF's, by up to 0.6 eV, and some metals' were off by as large a share or more. A small shift whose initial- and final-state parts nearly cancel can be off by a larger one. A member with unlike atoms of an element gives the sort that its note names. Unless the quantity names an element, that atom can be of another element from one member to the next, as the one that binds comes first. Outside metals each face has its own zero, its vacuum level, so a change of binding energy between faces includes that of their potentials, and spectra wouldn't show it as it stands. Members can differ in their site and coverage, and their own records have the known errors."], "members": [{"member": "bare Mo(110)", "note": "1s of C in C4H10AlO, bonded to 3 H and C; the mean of 1 at -0.45 and 1 at -0.88 in r²SCAN; counted from free AlMe2(OiPr)'s C bonded to 3 H and C; its sort is unchecked against measurements", "r²SCAN": -0.67, "RPBE": -0.83, "PBEsol": -0.65}, {"member": "bare Ru(0001)", "note": "1s of C in C4H10AlO, bonded to 3 H and C; counted from free AlMe2(OiPr)'s C bonded to 3 H and C; its own record has a doubt; its sort is unchecked against measurements", "r²SCAN": -0.33, "RPBE": -0.44, "PBEsol": -0.3}, {"member": "bare Rh(111)", "note": "1s of C in C4H10AlO, bonded to 3 H and C; counted from free AlMe2(OiPr)'s C bonded to 3 H and C; its sort is unchecked against measurements", "r²SCAN": -0.86, "RPBE": -0.98, "PBEsol": -0.83}, {"member": "bare Ta(110)", "note": "1s of C in C5H12AlO, bonded to 3 H and C, and to Ta of the surface; counted from free AlMe2(OiPr)'s C bonded to 3 H and C; its sort is unchecked against measurements", "r²SCAN": -0.72, "RPBE": -0.89, "PBEsol": -0.75}, {"member": "bare W(110)", "note": "1s of C in C4H10AlO, bonded to 3 H and C; counted from free AlMe2(OiPr)'s C bonded to 3 H and C; its sort is unchecked against measurements", "r²SCAN": -0.59, "RPBE": -0.76, "PBEsol": -0.65}], "agreement": {"margin": 0.1, "all methods": {"on_each_member's_sign": {"agree": 5, "disagree": 0}, "on_each_pair's_order": {"agree": 6, "disagree": 0, "too_close_to_tell": 4}}, "RPBE against r²SCAN": {"on_each_member's_sign": {"agree": 5, "disagree": 0}, "on_each_pair's_order": {"agree": 7, "disagree": 0, "too_close_to_tell": 3}, "mean_difference": -0.146, "mean_absolute_difference_as_percent_of_the_mean_size": 23.0, "mean_absolute_difference_in_changes_between_members_as_percent_of_their_mean_size": 14.3}, "PBEsol against r²SCAN": {"on_each_member's_sign": {"agree": 5, "disagree": 0}, "on_each_pair's_order": {"agree": 6, "disagree": 0, "too_close_to_tell": 4}, "mean_difference": -0.002, "mean_absolute_difference_as_percent_of_the_mean_size": 5.4, "mean_absolute_difference_in_changes_between_members_as_percent_of_their_mean_size": 20.2}}}, {"quantity": "shift from the substrate's own line, of a surface atom that the species has changed, in eV", "methods_and_checks": ["Plane-wave PAW DFT in VASP 6.6.1, as the difference of total energies with and without a core hole, corrected on a surface for the hole's periodic images. Each functional takes the same structure, which r²SCAN+rVV10 in our DFT code relaxed, mostly from a learned potential's proposal. Each element's binding energies are tied to one measured line, so the functionals' agreement on their size shows little, and it's their changes between members that test them. The runs have a frozen core, and on our test molecules r²SCAN's 2p shifts of Al, Si, P and S were on average 6 to 7% larger than all-electron PySCF's, by up to 0.6 eV, and some metals' were off by as large a share or more. A small shift whose initial- and final-state parts nearly cancel can be off by a larger one. A member with unlike atoms of an element gives the sort that its note names. Unless the quantity names an element, that atom can be of another element from one member to the next, as the one that binds comes first. Outside metals each face has its own zero, its vacuum level, so a change of binding energy between faces includes that of their potentials, and spectra wouldn't show it as it stands. Members can differ in their site and coverage, and their own records have the known errors."], "members": [{"member": "bare Mo(110)", "note": "3d5/2 of surface Mo bonded to 10 Mo, and to C of the species; its sort is unchecked against measurements", "r²SCAN": -0.14, "RPBE": -0.16, "PBEsol": -0.16}, {"member": "bare Ru(0001)", "note": "3d5/2 of surface Ru bonded to 9 Ru, and to O of the species; its sort is unchecked against measurements", "r²SCAN": -0.07, "RPBE": -0.07, "PBEsol": -0.05}, {"member": "bare Rh(111)", "note": "3d5/2 of surface Rh bonded to 9 Rh, and to O of the species; its sort is unchecked against measurements", "r²SCAN": -0.14, "RPBE": -0.17, "PBEsol": -0.16}, {"member": "bare Ta(110)", "note": "4f7/2 of surface Ta bonded to 10 Ta, and to O of the species; its sort is unchecked against measurements", "r²SCAN": 0.55, "RPBE": 0.52, "PBEsol": 0.52}, {"member": "bare W(110)", "note": "4f7/2 of surface W bonded to 10 W, and to O of the species; its sort is unchecked against measurements", "r²SCAN": 0.12, "RPBE": 0.11, "PBEsol": 0.12}], "agreement": {"margin": 0.1, "all methods": {"on_each_member's_sign": {"agree": 4, "disagree": 0, "too_close_to_tell": 1}, "on_each_pair's_order": {"agree": 7, "disagree": 0, "too_close_to_tell": 3}}, "RPBE against r²SCAN": {"on_each_member's_sign": {"agree": 4, "disagree": 0, "too_close_to_tell": 1}, "on_each_pair's_order": {"agree": 7, "disagree": 0, "too_close_to_tell": 3}, "mean_difference": -0.018, "mean_absolute_difference_as_percent_of_the_mean_size": 8.8, "mean_absolute_difference_in_changes_between_members_as_percent_of_their_mean_size": 4.9}, "PBEsol against r²SCAN": {"on_each_member's_sign": {"agree": 4, "disagree": 0, "too_close_to_tell": 1}, "on_each_pair's_order": {"agree": 7, "disagree": 0, "too_close_to_tell": 3}, "mean_difference": -0.01, "mean_absolute_difference_as_percent_of_the_mean_size": 8.8, "mean_absolute_difference_in_changes_between_members_as_percent_of_their_mean_size": 7.3}}}]}